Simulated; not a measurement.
{"formula": "La2Au3GaAl4", "space_group": "P-4m2", "property": "relaxed structure and formation energy", "method": {"name": "r²SCAN", "program": "our DFT code", "known_error": "On alloys and other crystals with few anions or none in our tests, it missed measured formation enthalpies by 0.05 eV per atom and volumes by 1.5% on average. Its competing phases and elements may have used any of our builds. Put on one zero, their energies agreed within 0.13 meV per atom in nine of ten, but about one magnetic run in fifty ended in another state."}, "notes": ["A learned potential took the relaxation's first steps, and DFT finished it. No distortion of lower symmetry was looked for, except any that an order of spins or orbitals brings, so the crystal may be unstable against one.", "The values with spin–orbit coupling rest on a further run, with no atom moved. All the others leave it out. In our tests on six compounds, our DFT code and VASP differed by 0.01 eV per atom on average in the coupling's effect on the formation energy.", "The hull is built from a list of measured and predicted phases of these elements, in the same method. Most of those were relaxed by a learned potential and then loosely by DFT, which in a few left the potential's cell as it was.", "In our tests the cohesive energies of 22 transition metals missed by 0.4 eV per atom on average, and a compound carries its elements' errors in proportion.", "The states at the Fermi level are averaged over about 0.1 eV.", "A label such as Au1 counts that element's sites, in the structure's order.", "The formation energy is relative to double hcp La, fcc Au, α-Ga and fcc Al.", "Our list of phases has no other structure of this formula, so none was compared."], "structure": {"cell": {"a": 4.414, "c": 10.6}, "sites": [["La", "2g", 0, 0.5, 0.247], ["Au", "1a", 0, 0, 0], ["Au", "2g", 0, 0.5, 0.6283], ["Ga", "1b", 0.5, 0.5, 0], ["Al", "1c", 0.5, 0.5, 0.5], ["Al", "1d", 0, 0, 0.5], ["Al", "2g", 0, 0.5, 0.866]], "relaxed_in": "r²SCAN", "before_relaxation": {"source": "a calculated one from the Alexandria database", "space_group": "P-4m2", "cell": {"a": 4.458, "c": 10.563}, "sites": [["La", "2g", 0, 0.5, 0.2463], ["Au", "1a", 0, 0, 0], ["Au", "2g", 0, 0.5, 0.6276], ["Ga", "1b", 0.5, 0.5, 0], ["Al", "1c", 0.5, 0.5, 0.5], ["Al", "1d", 0, 0, 0.5], ["Al", "2g", 0, 0.5, 0.8671]]}}, "values": {"formation_energy_eV_per_atom": -0.799, "energy_above_hull_meV_per_atom": 0, "cohesive_energy_eV_per_atom": 4.33, "band_gap_eV": 0.0, "states_at_fermi_level_per_eV_per_atom": 0.37, "unenhanced_sommerfeld_coefficient_mJ_per_K2_per_mol_of_atoms": 0.87, "density_g_per_cm3": 8.41, "volume_Å3_per_atom": 20.65, "magnetic_order": "none", "formation_energy_with_spin_orbit_eV_per_atom": -0.828, "band_gap_with_spin_orbit_eV": 0.0, "states_at_fermi_level_with_spin_orbit_per_eV_per_atom": 0.38, "dimensions_of_bonding": 3, "is_polar": false, "nearest_neighbours_Å": {"Au–Al": 2.52, "Ga–Al": 2.62, "La–Al": 3.34}, "neighbours": {"La": "8 Al (4 at 3.34 and 4 at 3.47 Å), 6 Au (4 at 3.39 and 2 at 3.42 Å) and 2 Ga at 3.42 Å", "Au1": "4 Al at 2.62 Å, 4 Ga at 3.12 Å and 4 La at 3.42 Å [distorted cuboctahedron]", "Au2": "5 Al (1 at 2.52 and 4 at 2.59 Å) and 4 La at 3.39 Å", "Ga": "4 Al at 2.62 Å, 4 Au at 3.12 Å and 4 La at 3.42 Å [distorted cuboctahedron]", "Al1 and Al2": "4 Au at 2.59 Å, 4 Al at 3.12 Å and 4 La at 3.47 Å", "Al3": "3 Au (1 at 2.52 and 2 at 2.62 Å), 2 Ga at 2.62 Å and 4 La at 3.34 Å"}, "lowest_mixture_of_other_formulas": [{"formula": "La4Au9Al13", "space_group": "P-6m2", "share_of_atoms": 0.433, "formation_energy_eV_per_atom": -0.749, "structure_is_by_analogy": true}, {"formula": "LaAu2Al2", "space_group": "P4/nmm", "share_of_atoms": 0.25, "formation_energy_eV_per_atom": -0.83, "structure_is_by_analogy": true}, {"formula": "La2Au3Al5", "space_group": "Ibam", "share_of_atoms": 0.167, "formation_energy_eV_per_atom": -0.779, "structure_is_from": "OQMD"}, {"formula": "LaGa2", "space_group": "P6/mmm", "share_of_atoms": 0.15, "formation_energy_eV_per_atom": -0.819, "structure_is_from": "the Materials Project"}], "energy_above_that_mixture_meV_per_atom": -14}, "notes_on_the_results": {"notes": ["The relaxed crystal is itself among the listed phases, one from Alexandria.", "No lower state came from starting with parallel or opposed spins."]}, "run_times": {"relaxation_and_ground_state": ["The learned potential PET-MAD, first guess at the structure, which DFT may not use (10 atoms): 17 s on 4 vCPUs (AMD EPYC).", "Our DFT code, r²SCAN single point, 8 runs (10 atoms): from 10 s (192 k-points, light settings) to 29 s (192 k-points, spin-polarised, light settings) on 4 vCPUs (AMD EPYC), summing to 2.4 min.", "Our DFT code, r²SCAN single point, 4 runs (20 atoms, spin-polarised, light settings): from 14 s (98 k-points) to 26 s (96 k-points) on 16 vCPUs (AMD EPYC), summing to 78 s.", "Our DFT code, r²SCAN relaxation (10 atoms, 196 k-points, 5 steps): 11 s on 16 vCPUs (AMD EPYC).", "Our DFT code, r²SCAN single point with band energies (10 atoms, 256 k-points, bands at 121 k-points): 12 s on 16 vCPUs (AMD EPYC).", "Our DFT code, r²SCAN single point with density of states (10 atoms, 147 k-points, 1,176-point k-mesh for the density of states): 12 s on 16 vCPUs (AMD EPYC).", "Our DFT code, r²SCAN+SOC single point with density of states (10 atoms, 147 k-points, 1,176-point k-mesh for the density of states): 33 s on 16 vCPUs (AMD EPYC).", "Together these used 50 vCPU-minutes."]}}